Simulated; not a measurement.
{"formula": "Cs2Sn2Ge2O7", "space_group": "P-3m1", "property": "electric field gradients and quadrupole couplings", "method": {"name": "r²SCAN", "program": "dft", "known_error": "In our tests on 74 crystals, 83 quadrupole couplings of various elements lay typically 10% from the measured ones, and within 25% four times in five, though small ones can be far off."}, "notes": ["The gradients are for atoms at rest. Vzz is the tensor's principal value of largest size. A coupling is the size of eQVzz/h, for the isotope's tabulated quadrupole moment Q (Stone, IAEA, INDC(NDS)-0833, 2021). A site's number counts its element's sites in the structure's order.", "Spin–orbit coupling is left out, which can move the gradients at and beside Sn. In our tests it moved some heavy elements' by next to nothing, and Bi's in Bi₂Se₃ by over half.", "The remaining notes are on the crystal's structure and ground state.", "The gap in r²SCAN is typically 20 to 30% too narrow, by our tests."], "values": {"sites": {"Cs": {"Vzz_1e21_V_per_m2": 3.32, "asymmetry": 0.0, "isotope": "133Cs", "quadrupole_coupling_size_MHz": 0.276, "highest_NQR_line_MHz": 0.059}, "Sn": {"Vzz_1e21_V_per_m2": -23.0, "asymmetry": 0.0}, "Ge": {"Vzz_1e21_V_per_m2": 6.54, "asymmetry": 0.0, "isotope": "73Ge", "quadrupole_coupling_size_MHz": 31.0, "highest_NQR_line_MHz": 5.16}, "O1": {"Vzz_1e21_V_per_m2": 14.0, "asymmetry": 0.0, "Vzz_axis": "along c (towards a neighbouring Ge)", "isotope": "17O", "quadrupole_coupling_size_MHz": 8.64, "highest_NQR_line_MHz": 2.59}, "O2": {"Vzz_1e21_V_per_m2": 9.56, "asymmetry": 0.51, "Vzz_axis": "at right angles to c", "isotope": "17O", "quadrupole_coupling_size_MHz": 5.92, "highest_NQR_line_MHz": 1.7}}}, "structure": {"cell": {"a": 5.809, "c": 8.692}, "sites": [["Cs", "2d", "1/3", "2/3", 0.4029], ["Sn", "2d", "1/3", "2/3", 0.8761], ["Ge", "2c", 0, 0, 0.2014], ["O", "1a", 0, 0, 0], ["O", "6i", 0.1649, 0.8351, 0.7335]], "relaxed_in": "r²SCAN", "starting_structure": "a guess, made by putting other elements into another crystal's structure, and relaxing or resizing it with learned potentials"}, "ground_state": {"method": "r²SCAN", "program": "dft", "energy_above_hull_meV_per_atom": 0, "magnetic_order": "none"}, "notes_on_the_results": {"notes": ["By Löwdin's projections, O1's p orbital along the axis of Vzz holds 1.49 electrons, and the two across it 1.83 each on average; O2's p orbital along the axis of Vzz holds 1.52 electrons, and the two across it 1.75 each on average. These counts move charge from anions to cations, so they compare only between sites with like neighbours, and to about 0.03 electron. In our tests such counts followed large changes of a gradient, but not always those of about 10%."]}, "run_times": {"this_property": ["r²SCAN single point with electric field gradients (13 atoms, 240 k-points): 18 s on 4 vCPUs (Intel Xeon).", "r²SCAN single point (13 atoms, 240 k-points): 26 s on 4 vCPUs (Intel Xeon).", "Together these used 2.9 vCPU-minutes."]}}